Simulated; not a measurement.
{"formula": "Bi2Se3", "space_group": "R-3m", "property": "a dopant's or impurity's charge states, levels and formation energy", "of": {"defect": "Cu on Bi's site"}, "series": ["Guests on Bi's site in Bi2Se3 (R-3m)", "Cu on Bi's site in different crystals"], "results": {"r²SCAN+rVV10": {"method": {"name": "r²SCAN+rVV10 supercell at one k-point, searched from several starting structures in PBEsol, corrected for its size, and set against HSE06's band edges, with the energies of the states that are stable or nearly so from a larger supercell of 95 atoms at four k-points", "program": "VASP 6.6.1 for the supercells and the alignment of the band edges, and our DFT code for the host's permittivities, gap in HSE06 and competing phases, with our own scripts for the search, the relaxations and the size correction", "known_error": "As it's run here, against 45 measured levels of 3d metals on a site (19 in Si or Ge), this method was 0.21 eV off on average, or 17% of the gap (101% at worst), and mostly too high, where guessing mid-gap is 24% off. Any that it didn't find in the gap (8) count as at its edge. That missed our pass mark, since it often mistook the change from one guest to another. As it's run here, 30 levels of 3d metals were 0.19 eV from measured ones on average, or 22% of their mean depth, and mostly too high. Any that it didn't find in the gap (1) count as at its edge. For impurities of all sorts it missed our pass mark in Ge, since it lacked over a fifth of the levels and it often mistook the change from one guest to another: 29 levels were 24% of the gap off on average, and mostly too high. The tests of the method as it's run here weren't blind: the calculation, and our rules for which values count, were refined after results on those cases had been seen, though nothing was fitted to them. With earlier builds and no larger supercell, a blind test passed our mark on 28 levels of Ti to Cu, nearly all in tetrahedral semiconductors, whose depths were 0.18 eV from measured ones on average (21% of the mean depth), though both in gaps of over 3.5 eV were 0.8 eV too high. Localised holes have come out as much as 0.8 eV too deep, which for Zn in Ga₂O₃ was 108% of the measured depth. Formation energies were checked only for 8 interstitial 3d metals in Si, and were 0.43 eV (16%) from measured ones on average, and mostly too low.", "formation_energies": "They are VASP's, all raised by 0.01 eV, which is our DFT code's difference from it on single points at a charge of −2, each with its own elements. That is because VASP's PAW files here are lighter."}, "values": {"host_band_gap_in_HSE06_eV": 0.81, "stable_charges": [0, -1, -2], "further_charges_may_be_stable": true, "transition_levels": [{"charges": "0/-1", "above_valence_band_eV": null, "below_conduction_band_eV": null}, {"charges": "-1/-2", "rests_on": "the carrier's orbital in the distorted cell without it, which avoids self-interaction", "above_valence_band_eV": 0.15, "below_conduction_band_eV": 0.66, "kind": "hole localised at the defect"}], "formation_energy_with_fermi_level_at_valence_band_top_eV": {"0": null, "-1": 1.39, "-2": 1.54}, "formation_energy_with_fermi_level_in_mid_gap_eV": 0.73, "growth_for_these_energies": {"favours_the_defect": "most", "chemical_potentials_from_elements_at_0_K_eV": {"Cu": -0.31, "Bi": -0.99}, "in_equilibrium_with": ["solid CuSe₂ from the Materials Project", "solid CuSe from our own calculations"]}, "unpaired_electrons": {"-1": 1, "-2": 0}}, "bader_charges": {"method": "Bader's partition of r²SCAN+rVV10's density in our DFT code, on VASP's structures and spins, in units of e. They are usually much smaller than formal charges.", "by_the_cell's_charge": {"−2": {"guest": 0.41, "atom_that_it_replaces": 1.11, "nearest_neighbours": [{"element": "Se", "count": 3, "mean_charge": -0.68, "in_the_perfect_crystal": -0.66}]}}}, "second_code": {"method": "Our DFT code repeated the stable states in r²SCAN+rVV10 as single points on VASP's structures and spins, with its own PAW files and its own energies of the elements. It then searched each for a lower electronic state, with the spin free and the atoms held. The structures, the band edges, any change in a larger supercell and any hydrogen-like estimate are taken from the first calculation, so those aren't checked. For a localised carrier only the closed shell at its structure was repeated, since its energy is taken from that.", "levels_above_valence_band": {"(−1/−2)": {"VASP_eV": 0.15, "dft_eV": 0.15, "difference_as_percent_of_the_gap": 0.1}}, "formation_energy_from_the_elements_in_mid_gap": {"VASP_eV": 1.4, "dft_eV": 1.41, "difference_as_percent": 1.0}, "search_by_charge": {"−2": "It found no state more than 0.05 eV lower."}}}, "HSE06": {"method": {"name": "HSE06 supercell at one k-point, with the atoms relaxed from where r²SCAN+rVV10 left them after a search in PBEsol, and corrected for its size, with r²SCAN+rVV10's changes of energy in a larger supercell of 95 atoms at four k-points", "program": "Our DFT code, after the semilocal runs in VASP 6.6.1, with our own scripts for the search, the relaxations and the size correction", "known_error": "As it's run here, against 45 measured levels of 3d metals on a site (19 in Si or Ge), this method was 0.18 eV off on average, or 16% of the gap (101% at worst), where guessing mid-gap is 24% off. Any that it didn't find in the gap (7) count as at its edge. That missed our pass mark, since it often mistook the change from one guest to another. As it's run here, 30 levels of 3d metals were 0.18 eV from measured ones on average, or 21% of their mean depth. Any that it didn't find in the gap (5) count as at its edge. For impurities of all sorts it missed our pass mark in Ge, since it lacked over a fifth of the levels and it often mistook the change from one guest to another: 30 levels were 24% of the gap off on average, and mostly too high. The tests of the method as it's run here weren't blind: the calculation, and our rules for which values count, were refined after results on those cases had been seen, though nothing was fitted to them. It usually binds a localised hole less deeply than the study in r²SCAN does."}, "values": {"host_band_gap_eV": 0.84, "stable_charges": [0, -1, -2], "further_charges_may_be_stable": true, "transition_levels": [{"charges": "0/-1", "above_valence_band_eV": null, "below_conduction_band_eV": null}, {"charges": "-1/-2", "rests_on": "a hydrogen-like model with r²SCAN's band mass", "above_valence_band_eV": 0.0, "below_conduction_band_eV": 0.84, "kind": "shallow acceptor"}]}}, "DD-RSH-CAM": {"method": {"name": "DD-RSH-CAM supercell at one k-point, with the atoms relaxed from where r²SCAN+rVV10 left them after a search in PBEsol, and corrected for its size, with r²SCAN+rVV10's changes of energy in a larger supercell of 95 atoms at four k-points", "program": "Our DFT code, after the semilocal runs in VASP 6.6.1, with our own scripts for the search, the relaxations and the size correction", "known_error": "As it's run here, against 42 measured levels of 3d metals on a site (19 in Si or Ge), this method was 0.23 eV off on average, or 19% of the gap (89% at worst), where guessing mid-gap is 24% off. Any that it didn't find in the gap (7) count as at its edge. That missed our pass mark, since it often mistook the change from one guest to another. It gave no value for 3 more. As it's run here, 27 levels of 3d metals were 0.44 eV from measured ones on average, or 51% of their mean depth. We count that as a miss. Any that it didn't find in the gap (7) count as at its edge. It gave no value for 3 more, which may be the harder ones. For impurities of all sorts it missed our pass mark in Ge, since it lacked over a fifth of the levels and it often mistook the change from one guest to another: 30 levels were 23% of the gap off on average, and mostly too high. The tests of the method as it's run here weren't blind: the calculation, and our rules for which values count, were refined after results on those cases had been seen, though nothing was fitted to them. Localised holes have come out over 1 eV too deep, which for Li in MgO is over 150% of the measured depth."}, "values": {"host_band_gap_eV": 0.75, "stable_charges": [0, -1, -2], "further_charges_may_be_stable": true, "transition_levels": [{"charges": "0/-1", "above_valence_band_eV": null, "below_conduction_band_eV": null}, {"charges": "-1/-2", "above_valence_band_eV": 0.42, "below_conduction_band_eV": 0.33}], "capture_of_a_carrier": {"charge_before": -1, "captures": "electron", "zero_phonon_line_eV": 0.33, "relaxation_energy_eV": 0.62, "classical_barrier_to_nonradiative_capture_eV": 0.03, "emission_peak_if_radiative_eV": null, "emission_width_at_300_K_eV": null}}}}, "formation_energy_from_the_elements_in_mid_gap": {"about": "The guest comes from its element at 0 K, and any atom that it replaces returns to its own, so no compound limits their chemical potentials. The Fermi level is in the middle of HSE06's gap, and each method has its own lowest charge there. The elements have r²SCAN's structures and magnetic orders in each method, but for weak moments and moves worth under 0.05 eV, and any change that r²SCAN found in a larger supercell is added in each. Unless it's noted otherwise, the r²SCAN and rev-vdW-DF2 values are VASP's, shifted by our DFT code's difference from it on single points in r²SCAN. The HSE06 value comes from the same code and supercells as its levels, with no dispersion forces. The rev-vdW-DF2 value comes from single points in VASP on r²SCAN's structures and spins, at each charge within 0.5 eV of the lowest in r²SCAN. HSE06's and rev-vdW-DF2's formation energies haven't been checked against measurements.", "r²SCAN+rVV10": {"program": "VASP, shifted towards our DFT code", "charge": -2, "energy_eV": 1.41}, "HSE06": {"program": "our DFT code", "charge": -2, "energy_eV": 1.03, "by_charge_with_fermi_level_at_valence_band_top_eV": {"−2": 1.87}}, "rev-vdW-DF2": {"program": "VASP, shifted towards our DFT code", "charge": -2, "energy_eV": 1.51}, "agreement": {"on_the_sign": "they agree", "spread_eV": 0.48, "spread_as_percent_of_the_mean_size": 36}}, "explaining_quantities": {"about": "These are for the first supercell, and the charges that came out stable, except those whose energy is only an estimate. Each functional relaxes from the last one's structure, and stops once it's predicted to gain under 8 meV more (16 in r²SCAN, after its first step), so distances may be a few hundredths of an Å off its own minimum, or still the last one's. One k-point can split bonds that should be equal, by as much as 6% for a soft centre in a narrow gap, and so a splitting of that size doesn't show a real distortion. A guest's move off its site may be false too. Orbitals are Kohn–Sham ones at the supercell's one k-point, which misses the band edges, and count from that functional's own valence-band top with no correction for the cell's charge, so they aren't transition levels. The nearest atoms needn't all be bonded.", "host_band_edges_on_r²SCAN+rVV10's_structure_with_the_mean_potentials_aligned": {"r²SCAN+rVV10": {"valence_band_top_eV": 0.0, "conduction_band_bottom_eV": 0.59}, "HSE06": {"valence_band_top_eV": -0.17, "conduction_band_bottom_eV": 0.64}}, "host_static_permittivity_in_r²SCAN_principal_values": [14.5, 81.7, 81.7], "r²SCAN+rVV10": {"moments_and_shares": "within VASP's atomic spheres", "nearest_atoms_of_the_replaced_atom_Å": {"Se": [2.84, 2.85, 2.86, 3.07, 3.07, 3.07]}, "by_charge": {"-1": {"nearest_atoms_Å": {"Se": [2.35, 2.36, 2.39, 3.75, 3.88, 3.96]}, "guest_off_its_site_Å": 1.09, "largest_move_of_a_host_atom_Å": 0.18, "percent_of_the_trapped_carrier_on_the_guest": 52}, "-2": {"no_atom_moved_in_this_functional": true, "nearest_atoms_Å": {"Se": [2.35, 2.35, 2.37, 3.89, 3.89, 3.96]}, "guest_off_its_site_Å": 1.13, "largest_move_of_a_host_atom_Å": 0.1, "the_cell's_moment_μB": 0, "highest_filled_orbital": {"eV": -0.15, "percent_on_the_guest": 47}, "lowest_empty_orbital": {"eV": 1.15, "percent_on_the_guest": 1}}}}, "HSE06": {"moments_and_shares": "Hirshfeld's and Voronoi's, in our DFT code", "nearest_atoms_of_the_replaced_atom_Å": {"Se": [2.84, 2.84, 2.85, 3.06, 3.06, 3.07]}, "by_charge": {"-2": {"nearest_atoms_Å": {"Se": [2.4, 2.4, 2.41, 3.89, 3.91, 3.92]}, "guest_off_its_site_Å": 1.11, "largest_move_of_a_host_atom_Å": 0.1, "the_cell's_moment_μB": 0, "highest_filled_orbital": {"eV": -0.29, "percent_on_the_guest": 2}, "lowest_empty_orbital": {"eV": 1.44, "percent_on_the_guest": 1}}}}, "DD-RSH-CAM": {"moments_and_shares": "Hirshfeld's and Voronoi's, in our DFT code", "nearest_atoms_of_the_replaced_atom_Å": {"Se": [2.84, 2.84, 2.85, 3.07, 3.07, 3.07]}, "by_charge": {"-1": {"nearest_atoms_Å": {"Se": [2.57, 2.57, 2.69, 2.7, 2.77, 3.19]}, "guest_off_its_site_Å": 0.17, "largest_move_of_a_host_atom_Å": 0.4, "the_cell's_moment_μB": 1, "moment_on_the_guest_μB": 0.79, "highest_filled_orbital": {"eV": -0.33, "percent_on_the_guest": 0}, "lowest_empty_orbital": {"eV": 1.3, "percent_on_the_guest": 2}}, "-2": {"nearest_atoms_Å": {"Se": [2.44, 2.44, 2.45, 3.88, 3.9, 3.92]}, "guest_off_its_site_Å": 1.1, "largest_move_of_a_host_atom_Å": 0.1, "the_cell's_moment_μB": 0, "highest_filled_orbital": {"eV": -0.33, "percent_on_the_guest": 1}, "lowest_empty_orbital": {"eV": 1.34, "percent_on_the_guest": 1}}}}}, "structure": {"host": {"relaxed_in": "r²SCAN+rVV10", "relaxed_by": "our DFT code", "cell": {"a": 4.145, "c": 29.28}, "sites": [["Bi", "6c", 0, 0, 0.3994], ["Se", "3a", 0, 0, 0], ["Se", "6c", 0, 0, 0.2143]], "starting_structure": "a measured one from the Crystallography Open Database"}, "defect_in_r²SCAN+rVV10": {"supercell_vectors_Å": [[-10.362, 3.589, 0.0], [-4.145, -4.786, -9.76], [-6.217, -5.982, 9.76]], "the_16_nearest_atoms_from_the_guest_by_charge_Å": {"-1": [["Se", -0.15, 2.3, 0.47], ["Se", 1.89, -1.33, 0.45], ["Se", -2.0, -1.23, 0.44], ["Se", 1.95, 1.07, -3.01], ["Se", -2.17, 1.1, -3.03], ["Se", -0.1, -2.54, -3.04], ["Se", 1.95, 1.08, 3.29], ["Bi", 1.93, 3.42, -1.11], ["Se", -2.19, 1.07, 3.29], ["Bi", 3.96, -0.11, -1.1], ["Se", -0.1, -2.51, 3.29], ["Bi", -2.18, 3.44, -1.11], ["Bi", -4.14, -0.09, -1.08], ["Bi", 1.97, -3.68, -1.1], ["Bi", -2.08, -3.63, -1.09], ["Se", 4.02, 2.28, 0.46]], "-2": [["Se", -1.99, -1.18, 0.41], ["Se", 0.01, 2.32, 0.4], ["Se", 2.02, -1.17, 0.39], ["Se", 2.08, 1.15, -3.08], ["Se", -2.08, 1.16, -3.07], ["Se", -0.01, -2.47, -3.1], ["Se", -2.08, 1.15, 3.23], ["Se", 2.07, 1.16, 3.25], ["Se", 0.0, -2.43, 3.22], ["Bi", -2.04, 3.48, -1.12], ["Bi", 2.03, 3.48, -1.13], ["Bi", -4.05, -0.04, -1.11], ["Bi", -2.02, -3.53, -1.12], ["Bi", 4.07, -0.05, -1.12], ["Bi", 2.05, -3.53, -1.11], ["Bi", -0.01, -0.07, 4.78]]}}}, "notes": {"on all the methods": ["Charges from 0 to −4 were calculated, in a supercell of 50 atoms whose images lie 11.0 Å apart. There, at one mean-value k-point, away from Γ, VASP relaxed 51 defect structures with PBEsol, and then, with r²SCAN+rVV10, the best at each charge that the defect held. A relaxation stops, often at its first step in the second functional, once it is predicted to gain under 4 meV more in the first or 8 meV in the second (16 after its first step), and that gain is counted. One that runs out of steps may have up to 50 meV left. The size correction (after Kumagai and Oba) uses a static permittivity of 15 to 82 by axis. Of the structures in PBEsol, 20 began from random distortions, at charges of 0, −1 and −2, and one of these came to no usable end. Where PBEsol left other forms near the best there, the lowest few were relaxed in r²SCAN+rVV10 too. Last, six in PBEsol began from the best structure of a nearby charge. That stage found no clearly lower state that is counted.", "Only the nearest neighbours are listed, so longer bonds may be left out.", "Every value leaves out spin–orbit coupling, which in r²SCAN+rVV10 narrows the host's gap by 0.55 eV (91%).", "The host was relaxed with its symmetry kept. On a coarser k-mesh that both codes took, VASP's gap with the supercell's PAW files differs from our DFT code's in HSE06 by +0.001 eV (+0.1%), and in DD-RSH-CAM by +0.022 eV (+3.0%).", "DD-RSH-CAM's share of exact exchange comes from the electronic permittivity in r²SCAN, and wasn't made self-consistent. Fitted to the screening in the random-phase approximation on r²SCAN's bands, its inverse range is 1.19 Å⁻¹.", "Spin–orbit coupling closes the host's gap in r²SCAN, or nearly does, and may invert its bands, so that gap's change may understate how far the edges move.", "The search can still miss a lower structure. In 91 settled defects of a random sample, twelve further random starting structures at each charge that they held lowered the least energy at some Fermi level by over 0.1 eV in 11, in r²SCAN's first supercell. The median of those falls was 0.4 eV (17% of the gap), and the largest 1.9 eV. Counting unstable charges too, 27 of 424 states fell by over 0.1 eV. This record's values include no such further random structures.", "To scale any error here, 0.1 eV is 12% of this crystal's gap in HSE06. The tests and other runs of ours that the methods' notes cite mostly used earlier builds of the programs."], "on r²SCAN+rVV10": ["Aligned by the mean electrostatic potential, HSE06's valence-band top lies 0.17 eV below r²SCAN+rVV10's, and its conduction-band bottom 0.05 eV above r²SCAN+rVV10's, whose gap is 0.59 eV with the supercell's settings. Unless it is said below, a deep level stays put while those edges move, so its depth changes by that edge's shift.", "With r²SCAN+rVV10, VASP also relaxed the states that are stable or nearly so in a larger supercell, of 95 atoms whose images lie 14.3 Å apart, and corrected them likewise. That changed their energies by +0.12 eV at −1, +0.10 eV at −1 with the hole trapped and +0.14 eV at −2. In that cell they and the perfect crystal were last relaxed with four k-points in place of one, which by itself changed their energies by up to 0.13 eV, except that a state with a trapped or a widely spread carrier kept one, and takes that change from a state without it. The results include those changes, while the structures are the first cell's. Any other charge takes the change of the nearest one that was repeated without a trapped carrier. Counting from the valence-band top, the first cell alone gave (0/−1) not settled; (−1/−2) at 0.11 eV. A still larger cell might move the formation energy by up to as much again, either way.", "The level (0/−1) isn't given: a further hole may well be held like the one before it, but this method can't show how deeply. At the level (−1/−2) the hole is localised on a single Cu (one with 3 Se neighbours). Its energy is taken from the orbital that it empties, in the distorted cell with that orbital filled, since r²SCAN would spread it out, and moves with the valence-band top from r²SCAN to HSE06. It isn't known whether the defect can turn positive.", "At a charge of −2, it has 3 Se at 2.36 Å, where Bi had 6 Se at 2.85 to 3.08 Å (of which 3 Se are now 3.89 to 3.96 Å away), and lies 1.1 Å off the site. At a charge of −1 the defect has the localised hole. 52% of its orbital is on one Cu, with 20% in all on two Se nearby. The Cu's 3 bonds to Se, of 2.36 Å, change by between −0.01 and +0.04 Å.", "Where Cu has a partly filled d or f shell, its levels are less sure, since r²SCAN misplaces such a shell.", "These further numbers aren't settled. A state at a charge of 0 isn't counted, since this method can't put a further, loosely held hole on the same footing as the trapped first one. If it is counted, then by r²SCAN+rVV10's own states, at 0, −1 and −2, without the trapped one, (0/−1) lies 0.01 eV inside the valence band. The distortion that traps the hole costs 0.19 eV, so that its light would peak at 0.47 eV.", "These numbers aren't settled, and are only for information. With the Fermi level at the valence-band top, the formation energy came out at 1.39 eV or less at a charge of 0. A bound isn't a run's energy, but that of the next charge with a weakly bound carrier added.", "With the Fermi level less than 0.04 eV below the conduction-band bottom its energy is below zero, so it would form until it had pushed the Fermi level back.", "The chemical potentials rest on energies at 0 K in r²SCAN+rVV10, by our DFT code, of the elements, the host and any competing phases, each relaxed within its symmetry and searched for lower magnetic states in small cells. Those phases were picked from lists of known and predicted crystals by earlier calculations and learned potentials' estimates, so one may have been missed. Unmeasured cells that seem to be only the host with a little of the guest weren't counted."], "on HSE06": ["Our DFT code then relaxed the perfect cell and four of the defect's structures in HSE06, on the same lattice but without dispersion forces. The perfect cell's atoms moved by up to 0.03 Å, which gained 0.04 eV, and the defect's structures were given the same moves beforehand. The valence-band top and the gap of 0.84 eV are HSE06's by our DFT code for the crystal's own cell, whose atoms were relaxed likewise, but on a k-mesh and with its symmetry kept. That widened the gap by 0.03 eV.", "At each structure's end our DFT code searched for a lower electronic state, with the net spin free. The atoms were held in that search, so it can miss a state that is lower only once they have moved. For the states that count it found none more than 0.03 eV lower.", "With r²SCAN+rVV10, VASP also relaxed the states that are stable or nearly so in a larger supercell, of 95 atoms whose images lie 14.3 Å apart, and corrected them likewise. That changed their energies by +0.10 eV at −1 and +0.14 eV at −2. In that cell they and the perfect crystal were last relaxed with four k-points in place of one, which by itself changed their energies by up to 0.13 eV, except that a state with a trapped or a widely spread carrier kept one, and takes that change from a state without it. HSE06 wasn't run in that cell, and its energies at those charges are given the same changes. Any other charge takes the change of the nearest one that was repeated without a trapped carrier. Where its own hole is spread and not trapped, that state takes the change of the one without it.", "As the Fermi level rises through the gap, the defect's charge goes from 0 to −1, then −2. (0/−1) isn't settled: at a charge of 0, its hole might trap itself in so polar a crystal, and no distortion that would trap it was calculated. (−1/−2) is shallow: no deeper state of its hole was found, and a hydrogen-like model with a calculated band mass of 0.32 free-electron masses binds it by under 0.01 eV. It isn't known whether the defect can turn positive.", "Counting from the valence-band top, the study from r²SCAN+rVV10's energies, in HSE06's gap of 0.81 eV on r²SCAN's structure, has (0/−1) not settled; (−1/−2) at 0.15 eV. That study's energy at a charge of −1 isn't plain r²SCAN's, whose self-interaction tends to spread a carrier. The trapped hole's energy is taken from its orbital, as calculated in the same structure without that carrier.", "At a charge of −2, it has 3 Se at 2.40 Å, where Bi had 6 Se at 2.84 to 3.07 Å (of which 3 Se are now 3.89 to 3.92 Å away), and lies 1.1 Å off the site.", "The defect's own relaxation in HSE06 gained 0.01 eV at −1 and 0.03 eV at −2.", "Where Cu has a partly filled d or f shell, its levels are less sure, since its starting structures and spins come from semilocal functionals, and a hybrid too can misplace such a shell.", "These further numbers aren't settled. A state at a charge of 0 isn't counted, since a carrier is held only weakly or loosely, and a distortion that wasn't calculated might trap it. If it is counted, then by HSE06's own states, at 0, −1 and −2, (0/−1) lies 0.15 eV inside the valence band, and the uncounted state at a charge of 0 misses being stable by 0.19 eV.", "A shallow level's depth isn't the hybrid's own, since the model takes the mass and permittivity that the study in r²SCAN used."], "on DD-RSH-CAM": ["Our DFT code then relaxed the perfect cell and four of the defect's structures in DD-RSH-CAM, on the same lattice but without dispersion forces. The perfect cell's atoms moved by up to 0.01 Å, which gained 0.01 eV, and the defect's structures were given the same moves beforehand. The valence-band top and the gap of 0.75 eV are DD-RSH-CAM's by our DFT code for the crystal's own cell, whose atoms were relaxed likewise, but on a k-mesh and with its symmetry kept. That widened the gap by 0.02 eV. DD-RSH-CAM's share of exact exchange falls from 100% at short range to 6% at long range, which is the inverse of the crystal's electronic permittivity, and is half way between at 0.4 Å.", "At each structure's end our DFT code searched for a lower electronic state, with the net spin free. The atoms were held in that search, so it can miss a state that is lower only once they have moved. For the states that count it found none more than 0.03 eV lower.", "With r²SCAN+rVV10, VASP also relaxed the states that are stable or nearly so in a larger supercell, of 95 atoms whose images lie 14.3 Å apart, and corrected them likewise. That changed their energies by +0.10 eV at −1 and +0.14 eV at −2. In that cell they and the perfect crystal were last relaxed with four k-points in place of one, which by itself changed their energies by up to 0.13 eV, except that a state with a trapped or a widely spread carrier kept one, and takes that change from a state without it. DD-RSH-CAM wasn't run in that cell, and its energies at those charges are given the same changes. Any other charge takes the change of the nearest one that was repeated without a trapped carrier. Where its own hole is spread and not trapped, that state takes the change of the one without it.", "As the Fermi level rises through the gap, the defect's charge goes from 0 to −1, then −2. (0/−1) isn't settled: at a charge of 0, a further hole may well be held like the one before it, but this method can't show by how much. (−1/−2) lies 0.42 eV above the valence-band top and 0.33 eV below the conduction-band bottom. It isn't known whether the defect can turn positive.", "Counting from the valence-band top, the study from r²SCAN+rVV10's energies, in HSE06's gap of 0.8 eV, has (0/−1) not settled; (−1/−2) at 0.15 eV. That puts (−1/−2) 0.66 eV below HSE06's conduction-band bottom. That study's energy at a charge of −1 isn't plain r²SCAN's, whose self-interaction tends to spread a carrier. The trapped hole's energy is taken from its orbital, as calculated in the same structure without that carrier.", "At a charge of −2, it has 3 Se at 2.44 Å, where Bi had 6 Se at 2.85 to 3.08 Å (of which 3 Se are now 3.88 to 3.92 Å away), and lies 1.1 Å off the site. At a charge of −1, with one unpaired electron and 79% of the atoms' spin on one Cu, it has 6 Se at 2.57 to 3.19 Å, where Bi had 6 Se at 2.85 to 3.08 Å.", "The defect's own relaxation in DD-RSH-CAM gained 0.06 eV at −1 and 0.08 eV at −2.", "At a charge of −1 the defect can capture an electron from the conduction-band bottom, which frees 0.33 eV. The atoms then move, by 12.1 amu^½ Å in mass-weighted distance, and give 0.62 eV to phonons, which is more than that, so it gives off no light. Of that relaxation, 0.11 eV is the correction for the cell's size, mostly for the ions' polarisation beyond it. The motion and its forces are only those within the cell. By the forces that set off that motion, the phonons' mean energy is 10 meV, and so the Huang–Rhys factor is 64. The two states' parabolas cross 0.03 eV up, which is the classical barrier to capture without light. Any error in DD-RSH-CAM's gap passes into these energies. Stiff modes rule the phonons' mean energy, so the Huang–Rhys factor is a lower bound. This isn't the light of a transition within Cu's own d or f shells, which wasn't calculated. This hybrid's light, as it's calculated here, wasn't checked against measurement. This capture's relaxation rests on one k-point in the first supercell, and has no usable check on more. ", "Where Cu has a partly filled d or f shell, its levels are less sure, since its starting structures and spins come from semilocal functionals, and a hybrid too can misplace such a shell.", "These further numbers aren't settled. A state at a charge of 0 isn't counted, since a carrier is held only weakly or loosely, and a distortion that wasn't calculated might trap it. If it is counted, then by DD-RSH-CAM's own states, at 0, −1 and −2, (0/−1) lies 0.96 eV inside the valence band, and the uncounted state at a charge of 0 misses being stable by 0.96 eV."]}, "run_times": ["HSE06 single point, with a search for lower states, in our DFT code (50 atoms): 304 s on 8 vCPUs (AMD EPYC).", "HSE06 relaxation, with a search for lower states, in our DFT code, 5 runs (50 atoms): 532 to 2,488 s each on 8 vCPUs (AMD EPYC, Intel Xeon).", "HSE06 band edges of the host in our DFT code, 2 runs (5 atoms): 11 to 29 s each on 16 vCPUs (AMD EPYC, Intel Xeon).", "HSE06 relaxation of the host's own cell in our DFT code (5 atoms): 45 s on 8 vCPUs (Intel Xeon).", "DD-RSH-CAM single point, with a search for lower states, in our DFT code, 2 runs (50 atoms): 209 to 331 s each on 8 vCPUs (AMD EPYC).", "DD-RSH-CAM relaxation, with a search for lower states, in our DFT code, 5 runs (50 atoms): 327 to 3,125 s each on 8 vCPUs (AMD EPYC).", "DD-RSH-CAM band edges of the host in our DFT code, 2 runs (5 atoms): 11 to 12 s each on 16 vCPUs (AMD EPYC).", "DD-RSH-CAM relaxation of the host's own cell in our DFT code (5 atoms): 32 s on 8 vCPUs (AMD EPYC).", "HSE06 single point of a reference in our DFT code, 2 runs (1 to 2 atoms): 14 to 48 s each on 8 vCPUs (AMD EPYC, Intel Xeon).", "r²SCAN+rVV10 single point, with a search for lower states, in our DFT code, 3 runs (50 atoms): 82 to 255 s each on 8 vCPUs (Intel Xeon).", "r²SCAN+rVV10 single point of a reference in our DFT code, 2 runs (1 to 2 atoms): 3 to 14 s each on 8 vCPUs (AMD EPYC, Intel Xeon)."]}